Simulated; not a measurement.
{"formula": "La2AgAlTe5", "space_group": "Cmc2_1", "property": "refractive index and optical absorption", "method": {"name": "r²SCAN+rVV10 by independent particles, moved to HSE06's gap, without excitons, local fields, phonons or spin–orbit coupling", "program": "dft", "known_error": "In our tests on 54 crystals with direct gaps over 1.2 eV, it missed the refractive index measured below the gap by 3% on average, while Abbe numbers were about a quarter too high, and absorption near the edge was often only half the measured."}, "notes": ["If p, d or f levels of Te form a band edge, spin–orbit coupling mixes them, which can brighten a weak or forbidden transition, though not one that parity forbids. r²SCAN+rVV10 misplaces the f levels of La, so the transitions from or to them are unreliable.", "The onsets share the error of HSE06's gap. In our tests on 80 compounds of Cu or Ag, HSE06 missed the measured gap by 0.35 eV on average, and was usually too narrow.", "Coordinates of k are in the reciprocal axes of the conventional cell.", "The remaining notes are on the crystal's structure and ground state.", "r²SCAN+rVV10 puts Cu's and Ag's filled d levels too high, so such a compound's gap is typically 0.6 to 1.1 eV too narrow, and can close."], "caution": "Some of these results are doubtful; see the notes after them.", "structure": {"cell": {"a": 4.345, "b": 19.621, "c": 12.814}, "sites": [["Ag", "4a", 0, 0.2221, 0], ["La", "4a", 0, 0.1191, 0.3404], ["La", "4a", 0, 0.1281, 0.7236], ["Al", "4a", 0, 0.4265, 0.5692], ["Te", "4a", 0, 0.0421, 0.9596], ["Te", "4a", 0, 0.2894, 0.3537], ["Te", "4a", 0, 0.3118, 0.6702], ["Te", "4a", 0, 0.3634, 0.0286], ["Te", "4a", 0, 0.4971, 0.7432]], "relaxed_in": "r²SCAN+rVV10", "starting_structure": "a calculated one from the Alexandria database"}, "values": {"refractive_index_at_long_wavelengths": 3.21, "electronic_permittivity": 10.3, "refractive_index_at_589_nm": 3.75, "refractive_index_at_589_nm_by_polarisation": {"along a": 3.83, "along b": 3.66, "along c": 3.75}, "birefringence_at_long_wavelengths": 0.058, "birefringence_at_589_nm": 0.168, "abbe_number": null, "onset_of_direct_absorption_at_1_per_μm_eV": 1.43, "onset_above_band_gap_eV": 0.18, "onset_of_direct_absorption_at_10_per_μm_eV": 2.28, "direct_absorption_at_589_nm_per_μm": 8.5, "efficiency_of_an_ideal_solar_cell_0.5_μm_thick_by_direct_absorption_percent": 27.9}, "ground_state": {"method": "r²SCAN+rVV10", "program": "dft", "energy_above_hull_meV_per_atom": 40, "magnetic_order": "none"}, "notes_on_the_results": {"notes": ["Every transition is moved up by 0.28 eV, which makes the least direct gap 1.38 eV, as in HSE06. The band gap in HSE06 is 1.25 eV, and without phonons nothing is absorbed between the two.", "The transition across r²SCAN+rVV10's least direct gap, at a point near k = (0, 1, 0.22), is weak: its Kane energy 2|p|²/m is 0.24 eV, as a mean over polarisations (0.35 along a, 0.35 along b and 0.00 along c). That is summed over the 2 transitions within about 0.03 eV of the lowest. The first transition at that point whose mean Kane energy is 1 eV or more lies 0.86 eV higher.", "The polarisations' onsets lie close together: their spread, from where one reaches 1 per μm to where all do, is 0.05 eV.", "Up to 8 eV, the mean ε₂, smoothed by 0.1 eV, has peaks of 14 at 3.7 eV and 14 at 4.4 eV.", "Light of 589 nm lies above the direct gap, so the index there is the real part of a complex one, which we haven't tested and which can change fast with the wavelength. The mean index rises by 0.4111 from 656 to 486 nm, for an Abbe number of 6.7, which doesn't count, since the crystal absorbs at or near those wavelengths.", "Sunlight (AM1.5G) offers 37.4 mA/cm² above the band gap of 1.25 eV, of which a film 500 nm thick on a mirror, with no reflection at its front, absorbs 31.8 by direct transitions. With only the radiative loss of a perfect absorber with that gap, a film's efficiency would be 27.9%.", "Spin–orbit coupling, which is left out, narrows the least direct gap by 0.11 eV, and may move the onsets by as much."]}, "run_times": {"this_property": ["HSE06 single point with band energies (18 atoms, 24 k-points, bands at 5 k-points): 40 s on 32 vCPUs (AMD EPYC).", "r²SCAN+rVV10 single point with independent-particle optics (18 atoms, 40 k-points, 20-point k-mesh for the optics, 268 bands, k·p interpolation between the k-points): 4.2 min on 4 vCPUs (Intel Xeon).", "r²SCAN+rVV10 single point with independent-particle optics (18 atoms, 40 k-points, 1 k-point for the optics, 77 empty bands): 2.2 min on 4 vCPUs (Intel Xeon).", "Together these used 47 vCPU-minutes."]}}